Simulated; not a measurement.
{"formula": "HfTiN", "space_group": "Pmn2_1", "property": "Bader charges", "method": {"name": "r²SCAN, with Bader's analysis of the density", "program": "our DFT code", "known_error": "In our tests on over 100 crystals, our DFT code's and VASP's mean charges of an element differed by 0.01 e in the median, and by about 0.3 e at most, in perchlorates, where our DFT code's match a calculation with all the electrons."}, "notes": ["A Bader charge is not an oxidation state: in a salt it's usually smaller, and in an alloy it also counts how the atoms share the space.", "Our own script averages the atoms' charges, and gives any maximum of the density on a bond between two like atoms of a non-metal or metalloid to those atoms.", "Electrons between the atoms, as in an electride, count as an atom's unless the density has a maximum there.", "The values leave out spin–orbit coupling."], "structure": {"cell": {"a": 3.136, "b": 5.213, "c": 5.074}, "sites": [["Hf", "2a", 0, 0.0635, 0], ["Ti", "2a", 0, 0.4346, 0.4419], ["N", "2a", 0, 0.7293, 0.7275]], "relaxed_in": "r²SCAN", "starting_structure": "a calculated one from the Open Quantum Materials Database"}, "values": {"mean_charges_e": {"Hf": 0.85, "Ti": 1.16, "N": -2.01}, "mean_basin_volumes_Å3": {"Hf": 17.4, "Ti": 12.1, "N": 11.9}}, "ground_state": {"method": "r²SCAN", "program": "our DFT code", "energy_above_hull_meV_per_atom": 50, "magnetic_order": "none"}, "notes_on_the_results": {"notes": ["The remaining notes are on the crystal's structure and ground state.", "Another structure of this formula, one from OQMD in space group Cmmm, lies 30 meV per atom below the crystal."]}, "run_times": {"this_property": ["Our DFT code, r²SCAN single point with Bader charges (6 atoms, 1,040 k-points): 39 s on 4 vCPUs (AMD EPYC)."]}}